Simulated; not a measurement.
{"formula": "BeAl6O10", "space_group": "P2_1/c", "property": "relaxed structure and ground state", "method": {"name": "HSEsol", "program": "dft", "in_general": "The crystal is relaxed with density functional theory in a plane-wave PAW code, using HSEsol, a hybrid of PBEsol with a quarter of exact exchange at short range, with spin. DFT starts from a learned potential's guess (PET-MAD or PET-OMat) where that lies near the starting structure, and from the starting structure too where the guess goes far. A few collinear magnetic orders are tried wherever a moment survives, and the relaxation keeps the starting symmetry unless such an order lowers it. All this is at 0 K, for perfectly ordered crystals, without zero-point energy, spin–orbit coupling, a Hubbard U or long-range dispersion forces. Here r²SCAN relaxes each crystal first and searches its magnetic orders. HSEsol then relaxes it again on a coarser k-mesh, and its energy is corrected to the usual mesh by the change that r²SCAN shows between the two. In HSE06, where we tested it, that leaves an error of about 2 meV per atom in an insulator, and up to 20 in a metal. Where both functionals give a crystal no moments and a gap of over 0.15 eV, and r²SCAN shows that the coarser mesh displaces its structure, that is corrected in the same way.", "caveats": ["HSEsol keeps HSE06's screening length, which HSE06's authors chose partly by its agreement with 13 solids' measured band gaps, and this crystal may have been among them."]}, "values": {"volume_Å3_per_atom": 8.49, "density_g_per_cm3": 3.8, "formation_energy_eV_per_atom": -3.224, "band_gap_eV": 7.54, "least_direct_gap_eV": 7.54, "magnetic_order": "none"}, "structure": {"cell": {"a": 8.866, "b": 13.729, "c": 9.492, "beta": 90.03}, "sites": [["Be", "4e", 0.1559, 0.1443, 0.1256], ["Be", "4e", 0.3441, 0.6453, 0.3724], ["Al", "4e", 0.0582, 0.1492, 0.4592], ["Al", "4e", 0.1229, 0.6407, 0.5448], ["Al", "4e", 0.1294, 0.5411, 0.28], ["Al", "4e", 0.1302, 0.7483, 0.294], ["Al", "4e", 0.14, 0.5422, 0.8067], ["Al", "4e", 0.145, 0.1558, 0.7904], ["Al", "4e", 0.3542, 0.6552, 0.0389], ["Al", "4e", 0.3653, 0.0399, 0.0302], ["Al", "4e", 0.3659, 0.0427, 0.5579], ["Al", "4e", 0.3699, 0.2483, 0.0453], ["Al", "4e", 0.3765, 0.1405, 0.2948], ["Al", "4e", 0.4435, 0.6489, 0.7058], ["O", "4e", 0.0005, 0.059, 0.8522], ["O", "4e", 0.0049, 0.7433, 0.6308], ["O", "4e", 0.0073, 0.0494, 0.3626], ["O", "4e", 0.0088, 0.6555, 0.8683], ["O", "4e", 0.0196, 0.6464, 0.3762], ["O", "4e", 0.2416, 0.6489, 0.7107], ["O", "4e", 0.2454, 0.056, 0.7097], ["O", "4e", 0.2447, 0.15, 0.9706], ["O", "4e", 0.2442, 0.2377, 0.2058], ["O", "4e", 0.2487, 0.5557, 0.4471], ["O", "4e", 0.2485, 0.0535, 0.1996], ["O", "4e", 0.2539, 0.651, 0.2183], ["O", "4e", 0.2553, 0.7383, 0.4545], ["O", "4e", 0.2587, 0.5521, 0.9606], ["O", "4e", 0.26, 0.1497, 0.4609], ["O", "4e", 0.4801, 0.1484, 0.1279], ["O", "4e", 0.4921, 0.1535, 0.6196], ["O", "4e", 0.4937, 0.5495, 0.6084], ["O", "4e", 0.4951, 0.2431, 0.3827], ["O", "4e", 0.4976, 0.5591, 0.1049]], "relaxed_in": "HSEsol", "starting_structure": "a measured one from the Crystallography Open Database", "before_relaxation": {"space_group": "P2_1/c", "cell": {"a": 8.924, "b": 13.812, "c": 9.548, "beta": 90.03}, "sites": [["Be", "4e", 0.1557, 0.1441, 0.1254], ["Be", "4e", 0.3444, 0.645, 0.3722], ["Al", "4e", 0.0586, 0.1494, 0.4588], ["Al", "4e", 0.1229, 0.6407, 0.5451], ["Al", "4e", 0.1289, 0.5412, 0.2797], ["Al", "4e", 0.1301, 0.7484, 0.2944], ["Al", "4e", 0.1405, 0.542, 0.8074], ["Al", "4e", 0.1456, 0.1559, 0.7904], ["Al", "4e", 0.3535, 0.6554, 0.0389], ["Al", "4e", 0.3653, 0.0397, 0.0301], ["Al", "4e", 0.3657, 0.0426, 0.5586], ["Al", "4e", 0.3702, 0.2484, 0.0456], ["Al", "4e", 0.3768, 0.1405, 0.2951], ["Al", "4e", 0.4433, 0.6489, 0.7055], ["O", "4e", 0.0005, 0.059, 0.852], ["O", "4e", 0.0046, 0.7432, 0.6312], ["O", "4e", 0.008, 0.0497, 0.3624], ["O", "4e", 0.0087, 0.6556, 0.8692], ["O", "4e", 0.02, 0.6464, 0.3767], ["O", "4e", 0.2416, 0.6487, 0.7108], ["O", "4e", 0.245, 0.0557, 0.7097], ["O", "4e", 0.2454, 0.1501, 0.9704], ["O", "4e", 0.2447, 0.2379, 0.206], ["O", "4e", 0.2482, 0.5555, 0.4472], ["O", "4e", 0.2492, 0.0535, 0.1999], ["O", "4e", 0.2531, 0.651, 0.2179], ["O", "4e", 0.2548, 0.7387, 0.4546], ["O", "4e", 0.259, 0.552, 0.961], ["O", "4e", 0.2604, 0.1498, 0.461], ["O", "4e", 0.4797, 0.1485, 0.1285], ["O", "4e", 0.4919, 0.1533, 0.6204], ["O", "4e", 0.4936, 0.5497, 0.608], ["O", "4e", 0.4957, 0.2431, 0.3832], ["O", "4e", 0.4972, 0.5592, 0.1052]]}}, "measured": ["The calculation began from the structure of COD 1531069 (Alimpiev et al., Journal of Crystal Growth, 2002)."], "notes_on_the_results": {"notes": ["Relaxed BeAl₆O₁₀: space group P2_1/c, 136 atoms in the primitive cell, 8.49 Å³ per atom, 3.80 g/cm³", "Neighbours: Be1 and Be2 have 4 O at 1.56 to 1.69 Å [BeO₄ tetrahedron, angles 97 to 122°]. Al1 and Al12 have 4 O at 1.71 to 1.80 Å [AlO₄ tetrahedron, angles 106 to 117°]. Al2, Al3, Al4, Al8, Al10 and Al11 have 6 O at 1.81 to 2.03 Å [AlO₆ octahedron, uneven bonds, angles 79 to 104°]. Al5, Al6, Al7 and Al9 have 6 O at 1.80 to 2.03 Å [AlO₆ octahedron, uneven bonds, angles 77 to 105°]. O1, O2, O4, O17, O19 and O20 have 4 Al at 1.74 to 2.03 Å. O3 and O18 have 3 Al at 1.71 to 1.83 Å. O5, O8, O9, O10, O11, O12, O13 and O16 have 1 Be at 1.56 to 1.69 Å and 3 Al at 1.83 to 2.03 Å. O6 and O15 have 4 Al at 1.79 to 1.97 Å. O7 and O14 have 3 Al at 1.80 to 1.86 Å. The shortest Be–Al distance is 2.48 Å and Al–Al 2.69 Å.", "Formation energy: −3.224 eV per atom, from hcp Be (space group P6_3/mmc), fcc Al (space group Fm-3m) and O₂ molecules.", "Magnetism: no moments.", "r²SCAN had relaxed the crystal to 8.66 Å³ per atom.", "Band gap (HSEsol): 7.54 eV, direct, at Γ. On this structure r²SCAN's gap is 6.60 eV, and direct."]}, "run_times": {"this_calculation": ["The learned potential PET-MAD, first guess at the structure, which DFT may not use (136 atoms): 37 s on 4 vCPUs (AMD EPYC).", "r²SCAN single point, 4 runs (136 atoms): from 14 s (4 k-points) to 81 s (36 k-points) on 16 vCPUs, summing to 3.3 min.", "r²SCAN relaxation (136 atoms, 8 k-points, 4 steps): 30 s on 16 vCPUs (Intel Xeon).", "HSEsol relaxation (136 atoms, 4 k-points, 5 steps): 37 min on 32 vCPUs (Intel Xeon).", "r²SCAN single point with band energies, 2 runs (136 atoms, 8 k-points): 31 s (bands at 16 k-points) and 87 s (bands at 54 k-points) on 16 vCPUs.", "HSEsol single point with band energies (136 atoms, 4 k-points, bands at 1 k-point): 11 min on 32 vCPUs (Intel Xeon).", "Together these used 27 vCPU-hours."]}}